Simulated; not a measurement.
{"material": "Tl(0001) on BaWO₄(101) (scheelite structure)", "family": "metal films on oxides and halides", "design": {"metal": "Tl(0001)", "substrate": "BaWO4(101)"}, "interface": "Tl(0001) on BaWO₄(101) (scheelite structure)", "metal_structure": "hcp", "model": "A clean film on a clean face, at 0 K. It is strained to a common cell with at least six of its atoms to a layer, and never to a smaller one or a multiple of that, even where the two lattices match, so it usually meets the face at many different sites. The work of adhesion is the work to part them, or twice the metal's surface energy if that is less. The contact angle follows from it by the Young–Dupré equation.", "method": "r²SCAN+rVV10 with PAW at 450 eV, in the DFT code. The learned potential PET-MAD searched for the face's reconstruction and the film's placing, and DFT relaxed the lowest that it found, with the ceramic's lower half held and the film's outer layers rigid. There is no dipole correction. Each material's crystal and surface energy, and an insulator's band edges, were calculated once beforehand, and aren't among this design's timed runs.", "check_against_measurements": {"summary": "The work of adhesion was compared with published wetting, mostly read at second hand (Harding 1970, Ogino 1973, Li 1992, Gladkikh 2015, and others). Nearly all is of liquid drops, whose works were divided by 0.78, the median ratio of the liquids' measured tensions to the calculated surface energies. On 46 pairs, changes were 0.73 J/m² off, against 0.84 for predicting none, but changes of substrate alone were no better than predicting none, and Fe, Co and Ni on silica came out about 1 J/m² too low. So the least change is supported only for a change of metal. A single contact angle, fitted to all pairs, does better, at 0.60. Pairs that reacted in the laboratory were left out, though some are allowed here, such as Ti on MgO. The angle was not scored, and the height and the barrier are unchecked. Three pairs that were found later, on Y₂O₃ and BaTiO₃, were missed by 0.4 to 0.6 J/m², and leave those figures nearly as they are. Only 16 of the listed crystals were compared, so the rest are unchecked, as are films of Sb, Bi and compounds.", "properties": {"work of adhesion": {"bar": "missed, with an error in a change of 0.73 J/m² where at most 0.45 was allowed, and 73% of signs right where 80% were needed", "least_change_taken_as_resolved": "0.8 J/m²"}}, "failed": {"a work of adhesion's change between two substrates": "an error in a change of 0.68 J/m², against a bar of 0.45 and 0.60 for predicting no change"}}, "known_limit": "The work to part is the strained film's, while the metal's surface energy is the unstrained one. The contact angle, the cap on the work of adhesion and any interface energy therefore mix the two, and may be biased where the strain changes the film's area by over 5%, as it does in this cell. The size of that bias wasn't calculated.", "warnings": ["To fit the cell, the film is strained by over 7% in one direction, far more than a thick film would hold. The work to part is that strained film's, while the metal's surface energy, which sets the contact angle and caps the work of adhesion, is the unstrained one.", "There is no Hubbard U, and no spin unless the metal is a magnet, so electrons that pass to the oxide's cations are poorly described."], "caution": "Some of these results are doubtful; see the notes after them.", "work_of_adhesion_J_per_m2": 0.39, "work_to_part_J_per_m2": 0.39, "work_to_part_before_sides_relax_J_per_m2": 0.53, "work_to_part_by_PET_MAD_J_per_m2": 0.31, "given_back_as_sides_relax_J_per_m2": {"film": 0.11, "ceramic": 0.03}, "contact_angle_degrees": 99, "metal_surface_energy_J_per_m2": 0.47, "ceramic_surface_energy_mean_of_both_faces_J_per_m2": 0.69, "first_layer_above_highest_ceramic_atom_angstrom": 2.92, "first_layer_to_nearest_ceramic_atom": {"Tl–Ba": {"least_angstrom": 3.64, "mean_angstrom": 4.1, "film_atoms": 8, "film_atoms_near_the_least": 3, "near_means_within_angstrom": 0.35}, "Tl–O": {"least_angstrom": 2.84, "mean_angstrom": 3.58, "film_atoms": 8, "film_atoms_near_the_least": 2, "near_means_within_angstrom": 0.35}, "Tl–W": {"least_angstrom": 3.89, "mean_angstrom": 4.85, "film_atoms": 8, "film_atoms_near_the_least": 3, "near_means_within_angstrom": 0.35}}, "in_the_top_angstrom_of_a_cell_of_the_bare_face": "3 O and 1 Ba", "area_angstrom2": 77.3, "film_principal_strains": [-0.0135, -0.0709], "angle_as_laid_between_film_shortest_in_plane_bond_and_face_shortest_repeat_degrees": 31.5, "k_mesh": [5, 2, 1], "electron_barrier_with_HSE06_edges_eV": 2.4, "ceramic_HSE06_gap_on_its_mesh_eV": 6.33, "barrier_range_over_the_middle_atoms_eV": 0.26, "barrier_definition": "The bulk's HSE06 conduction edge, lined up on the electrostatic potential at the slab's middle atoms, less the slab's r²SCAN+rVV10 Fermi level. The range is the span of those atoms' line-ups. That span is between single sites of a thin, relaxed slab, and isn't the mean's error. In 173 test designs the innermost atoms alone moved the mean by at most about 0.25 eV.", "bulk_HSE06_and_r2SCAN_edges_seconds_on_16_CPUs": 168, "crystals": ["BaWO₄ is indexed in I41/a, with a = 5.615 Å, c = 12.570 Å, as DFT relaxed it. It started from the Materials Project's entry mp-19048, which PET-MAD relaxed first."], "structure_relaxed_by_PET_MAD": {"cell_angstrom": [[2.12, 5.199, 0.0], [-12.748, 5.199, 0.0], [0.0, 0.0, 31.518]], "elements": ["Ba", "Ba", "O", "O", "O", "O", "O", "O", "W", "W", "O", "O", "O", "O", "W", "W", "O", "O", "O", "O", "O", "O", "Ba", "Ba", "Ba", "Ba", "O", "O", "O", "O", "O", "O", "W", "W", "O", "O", "O", "O", "W", "W", "O", "O", "O", "O", "O", "O", "Ba", "Ba", "Tl", "Tl", "Tl", "Tl", "Tl", "Tl", "Tl", "Tl", "Tl", "Tl", "Tl", "Tl", "Tl", "Tl", "Tl", "Tl", "Tl", "Tl", "Tl", "Tl", "Tl", "Tl", "Tl", "Tl", "Tl", "Tl", "Tl", "Tl", "Tl", "Tl", "Tl", "Tl"], "positions_angstrom": [[-4.735, 4.893, 5.621], [-10.049, 10.092, 5.621], [0.157, 4.12, 5.5], [-7.277, 4.12, 5.5], [-2.626, 3.437, 5.849], [-7.94, 8.636, 5.849], [-2.678, 6.441, 6.377], [-10.112, 6.441, 6.377], [-1.026, 3.404, 6.611], [-6.34, 8.603, 6.611], [-0.538, 1.693, 6.879], [-5.852, 6.892, 6.879], [-5.365, 3.645, 7.792], [-10.678, 8.844, 7.792], [-4.781, 1.962, 7.989], [-10.095, 7.161, 7.989], [-1.059, 4.262, 8.184], [-8.493, 4.262, 8.184], [-3.159, 2.045, 8.727], [-8.473, 7.244, 8.727], [-3.73, 6.19, 9.04], [-11.164, 6.19, 9.04], [-1.073, 0.438, 9.259], [-6.387, 5.637, 9.259], [-2.594, 4.116, 10.463], [-10.048, 4.115, 10.44], [-5.304, 3.64, 10.904], [-10.576, 8.832, 10.856], [-0.501, 2.47, 11.099], [-5.853, 7.69, 11.103], [-0.514, 5.442, 11.701], [-7.886, 5.442, 11.631], [1.119, 2.58, 11.841], [-4.257, 7.813, 11.881], [-3.612, 6.158, 12.046], [-10.981, 6.114, 12.017], [-3.133, 2.854, 12.904], [-8.491, 7.972, 12.956], [-2.686, 1.149, 13.237], [-7.959, 6.286, 13.196], [1.101, 3.236, 13.484], [-6.43, 3.305, 13.535], [-1.12, 1.108, 14.077], [-6.364, 6.341, 13.993], [-1.754, 5.682, 14.378], [-9.069, 5.432, 14.309], [-4.227, 4.801, 14.209], [-11.75, 4.843, 14.166], [-10.189, 16.422, 16.962], [-9.57, 13.162, 17.281], [-13.432, 17.68, 17.328], [-12.803, 14.425, 17.53], [-16.493, 18.934, 15.69], [-16.117, 15.708, 17.71], [-19.588, 20.313, 17.77], [-19.093, 17.06, 17.404], [-11.471, 13.13, 20.314], [-8.904, 15.128, 20.323], [-14.658, 14.437, 20.448], [-12.023, 16.423, 20.268], [-17.912, 15.722, 20.427], [-15.217, 17.726, 20.228], [-21.064, 17.1, 20.404], [-18.346, 18.957, 20.386], [-10.712, 15.033, 23.26], [-10.179, 11.783, 23.26], [-13.899, 16.332, 23.26], [-13.366, 13.083, 23.26], [-17.086, 17.632, 23.26], [-16.553, 14.383, 23.26], [-20.273, 18.932, 23.26], [-19.74, 15.682, 23.26], [-12.126, 11.567, 26.018], [-9.472, 13.516, 26.018], [-15.313, 12.866, 26.018], [-12.659, 14.816, 26.018], [-18.5, 14.166, 26.018], [-15.846, 16.116, 26.018], [-21.686, 15.466, 26.018], [-19.033, 17.416, 26.018]]}, "structure_relaxed_by_DFT": {"cell_angstrom": [[2.12, 5.199, 0.0], [-12.748, 5.199, 0.0], [0.0, 0.0, 31.518]], "elements": ["Ba", "Ba", "O", "O", "O", "O", "O", "O", "W", "W", "O", "O", "O", "O", "W", "W", "O", "O", "O", "O", "O", "O", "Ba", "Ba", "Ba", "Ba", "O", "O", "O", "O", "O", "O", "W", "W", "O", "O", "O", "O", "W", "W", "O", "O", "O", "O", "O", "O", "Ba", "Ba", "Tl", "Tl", "Tl", "Tl", "Tl", "Tl", "Tl", "Tl", "Tl", "Tl", "Tl", "Tl", "Tl", "Tl", "Tl", "Tl", "Tl", "Tl", "Tl", "Tl", "Tl", "Tl", "Tl", "Tl", "Tl", "Tl", "Tl", "Tl", "Tl", "Tl", "Tl", "Tl"], "positions_angstrom": [[-4.735, 4.893, 5.621], [-10.049, 10.092, 5.621], [0.157, 4.12, 5.5], [-7.277, 4.12, 5.5], [-2.626, 3.437, 5.849], [-7.94, 8.636, 5.849], [-2.678, 6.441, 6.377], [-10.112, 6.441, 6.377], [-1.026, 3.404, 6.611], [-6.34, 8.603, 6.611], [-0.538, 1.693, 6.879], [-5.852, 6.892, 6.879], [-5.365, 3.645, 7.792], [-10.678, 8.844, 7.792], [-4.781, 1.962, 7.989], [-10.095, 7.161, 7.989], [-1.059, 4.262, 8.184], [-8.493, 4.262, 8.184], [-3.159, 2.045, 8.727], [-8.473, 7.244, 8.727], [-3.73, 6.19, 9.04], [-11.164, 6.19, 9.04], [-1.073, 0.438, 9.259], [-6.387, 5.637, 9.259], [-2.604, 4.114, 10.496], [-10.043, 4.112, 10.488], [-5.287, 3.572, 10.793], [-10.568, 8.765, 10.774], [-0.508, 2.486, 11.074], [-5.843, 7.688, 11.082], [-0.498, 5.48, 11.58], [-7.899, 5.476, 11.569], [1.115, 2.582, 11.82], [-4.23, 7.797, 11.842], [-3.602, 6.136, 12.044], [-11.006, 6.114, 12.031], [-3.139, 2.852, 12.879], [-8.456, 8.008, 12.925], [-2.634, 1.148, 13.148], [-7.913, 6.316, 13.146], [1.111, 3.32, 13.424], [-6.382, 3.355, 13.453], [-1.034, 1.13, 13.918], [-6.297, 6.35, 13.896], [-1.656, 5.619, 14.289], [-9.022, 5.497, 14.274], [-4.19, 4.804, 14.263], [-11.689, 4.833, 14.233], [-10.225, 16.438, 16.915], [-9.598, 13.175, 17.368], [-13.472, 17.704, 17.246], [-12.853, 14.439, 17.545], [-16.461, 18.913, 15.821], [-16.179, 15.728, 17.751], [-19.566, 20.265, 17.813], [-19.131, 17.032, 17.228], [-11.438, 13.184, 20.249], [-8.917, 15.196, 20.236], [-14.618, 14.52, 20.352], [-11.99, 16.502, 20.116], [-17.942, 15.777, 20.374], [-15.161, 17.815, 20.156], [-21.022, 17.161, 20.264], [-18.281, 18.939, 20.319], [-10.73, 14.996, 23.102], [-10.197, 11.747, 23.102], [-13.917, 16.296, 23.102], [-13.384, 13.047, 23.102], [-17.104, 17.596, 23.102], [-16.571, 14.346, 23.102], [-20.291, 18.896, 23.102], [-19.758, 15.646, 23.102], [-12.144, 11.53, 25.86], [-9.49, 13.48, 25.86], [-15.331, 12.83, 25.86], [-12.677, 14.78, 25.86], [-18.518, 14.13, 25.86], [-15.864, 16.079, 25.86], [-21.705, 15.43, 25.86], [-19.051, 17.379, 25.86]]}, "notes_on_the_results": {"warnings": ["The first layer has been pulled out of shape. For 1 of its 8 Tl, the nearest atom of the film's other layers is 4.66 Å away, against 3.33 Å as it was laid. Parting the film just behind that layer wasn't calculated.", "In every placing that PET-MAD tried, some atom left its layer, so this interface is not abrupt."]}, "run_times": ["search of a film's placings with PET-MAD (80 atoms): 85 s on 16 vCPUs (AMD EPYC).", "r²SCAN+rVV10 relaxation of a slab, 5 runs (32 to 80 atoms): 54 to 292 s each on 16 vCPUs (AMD EPYC, Intel Xeon).", "r²SCAN+rVV10 levels of a slab (80 atoms): 77 s on 16 vCPUs (AMD EPYC)."]}